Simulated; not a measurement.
{"formula": "Te4O9", "space_group": "R-3", "property": "Bader charges", "method": {"name": "r²SCAN+rVV10, with Bader's analysis of the density", "program": "our DFT code", "known_error": "In our tests on over 100 crystals, our DFT code's and VASP's mean charges of an element differed by 0.01 e in the median, and by about 0.3 e at most, in perchlorates, where our DFT code's match a calculation with all the electrons."}, "notes": ["Sites are numbered by element in the order of the structure's list, and are given only where an element's atoms differ by 0.05 e or more.", "A Bader charge is not an oxidation state: in a salt it's usually smaller, and in an alloy it also counts how the atoms share the space.", "Our own script averages the atoms' charges, and gives any maximum of the density on a bond between two like atoms of a non-metal or metalloid to those atoms.", "The values leave out spin–orbit coupling.", "The remaining notes are on the crystal's structure and ground state.", "The gap in r²SCAN+rVV10 is typically 20 to 30% too narrow, by our tests."], "values": {"mean_charges_e": {"Te": 2.75, "O": -1.22}, "charges_of_unlike_sites_e": {"Te1": 3.49, "Te2": 2.5}, "mean_basin_volumes_Å3": {"Te": 14.4, "O": 13.8}}, "structure": {"cell": {"a": 9.327, "c": 14.463}, "sites": [["Te", "6c", 0, 0, 0.1817], ["Te", "18f", 0.0214, 0.2847, 0.5808], ["O", "18f", 0.0187, 0.1736, 0.2593], ["O", "18f", 0.0303, 0.7713, 0.5461], ["O", "18f", 0.0328, 0.1795, 0.9004]], "relaxed_in": "r²SCAN+rVV10", "starting_structure": "a measured one from the Crystallography Open Database"}, "ground_state": {"method": "r²SCAN+rVV10", "program": "our DFT code", "energy_above_hull_meV_per_atom": 0, "magnetic_order": "none"}, "run_times": {"this_property": ["Our DFT code, r²SCAN+rVV10 single point with Bader charges (26 atoms, 5×5×5 k-mesh): 9 s on 16 vCPUs (AMD EPYC)."]}}